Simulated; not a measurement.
{"series": "on several surfaces: NH₃ replaces a surface OH with NH₂, releasing H₂O", "what_changes": "the surface", "about": "These values are gathered from the members' own records, and the series may have further members that aren't given here. A pair of members is compared in the methods that have both. The methods disagree on it if two put it in opposite orders, each by more than any stated margin, and it's otherwise too close to tell if one is within that margin. Signs are counted likewise. A percentage is null where the mean size is within the margin. Agreement between methods doesn't show that they're right.", "quantities": [{"quantity": "the barrier from the lowest earlier minimum on the surface to the saddle, in eV"}, {"quantity": "the largest rise on the whole way from the reactants to the products, any desorption included, in eV"}, {"quantity": "the saddle's energy from the gas, in eV"}, {"quantity": "the adsorption energy, in eV", "methods_and_checks": ["Plane-wave PAW DFT on slabs in the DFT code, with no zero-point terms. A learned potential proposed the structures, r²SCAN+rVV10 converged them, and any other method is a single point on those. This sort of step hasn't been checked against measurements. Where 17 of our saddles' energies from the gas were set against experiments, mostly for small molecules on silicon and metals, r²SCAN+rVV10 was off by 0.38 eV on average (70% of their mean size), and too low in 16. On the same structures the error was 0.30 eV (55%) in rev-vdW-DF2, 0.28 eV (51%) in RPBE. RPBE has no dispersion term, so can put a state that dispersion binds, as it does a large adsorbed molecule, far too high. The methods' agreement is therefore also counted without it."], "members": [{"member": "hydroxylated anatase TiO₂(001), with 4.7 terminal OH per nm²", "note": "Its own record lists a doubt.", "r²SCAN+rVV10": -0.86, "HSE06-D3(BJ)": -0.83, "rev-vdW-DF2": -0.74, "RPBE": -0.2, "ωB97M-V": -0.84}, {"member": "hydroxylated bixbyite In₂O₃(111), with 3.4 bridging OH per nm²", "note": "Its own record lists a doubt.", "r²SCAN+rVV10": -1.12, "HSE06-D3(BJ)": -1.1, "rev-vdW-DF2": -0.99, "RPBE": -0.51, "ωB97M-V": -1.07}, {"member": "hydroxylated hexagonal La₂O₃(0001), with 10.0 OH per nm²", "note": "Its own record lists a doubt. In its adsorbed state a bond of the surface's own has already changed.", "r²SCAN+rVV10": -0.68, "HSE06-D3(BJ)": -0.69, "rev-vdW-DF2": -0.59, "RPBE": -0.13, "ωB97M-V": -0.63}, {"member": "hydroxylated rutile SnO₂(110), with 4.7 terminal OH and 4.7 bridging OH per nm²", "note": "Its own record lists a doubt.", "r²SCAN+rVV10": -0.58, "HSE06-D3(BJ)": -0.58, "rev-vdW-DF2": -0.58, "RPBE": -0.2}, {"member": "hydroxylated wurtzite ZnO(0001), with 5.6 bridging OH per nm²", "note": "Its own record lists a doubt.", "r²SCAN+rVV10": -1.12, "HSE06-D3(BJ)": -1.18, "rev-vdW-DF2": -1.06, "RPBE": -0.7, "ωB97M-V": -1.03}, {"member": "hydroxylated β-Ga₂O₃(010), with 5.8 terminal OH and 5.8 bridging OH per nm²", "note": "Its own record lists a doubt.", "r²SCAN+rVV10": -1.2, "HSE06-D3(BJ)": -1.09, "rev-vdW-DF2": -1.03, "RPBE": -0.42, "ωB97M-V": -1.14}], "agreement": {"margin": 0.03, "all methods but RPBE": {"on_each_member's_sign": {"agree": 6, "disagree": 0}, "on_each_pair's_order": {"agree": 11, "disagree": 2, "too_close_to_tell": 2}}, "all methods": {"on_each_member's_sign": {"agree": 6, "disagree": 0}, "on_each_pair's_order": {"agree": 10, "disagree": 4, "too_close_to_tell": 1}}, "HSE06-D3(BJ) against r²SCAN+rVV10": {"on_each_member's_sign": {"agree": 6, "disagree": 0}, "on_each_pair's_order": {"agree": 12, "disagree": 1, "too_close_to_tell": 2}, "mean_difference": 0.015, "mean_absolute_difference_as_percent_of_the_mean_size": 4.1, "mean_absolute_difference_in_changes_between_members_as_percent_of_their_mean_size": 21.2}, "rev-vdW-DF2 against r²SCAN+rVV10": {"on_each_member's_sign": {"agree": 6, "disagree": 0}, "on_each_pair's_order": {"agree": 12, "disagree": 0, "too_close_to_tell": 3}, "mean_difference": 0.095, "mean_absolute_difference_as_percent_of_the_mean_size": 10.3, "mean_absolute_difference_in_changes_between_members_as_percent_of_their_mean_size": 23.3}, "ωB97M-V against r²SCAN+rVV10": {"on_each_member's_sign": {"agree": 5, "disagree": 0}, "on_each_pair's_order": {"agree": 9, "disagree": 0, "too_close_to_tell": 1}, "mean_difference": 0.054, "mean_absolute_difference_as_percent_of_the_mean_size": 5.4, "mean_absolute_difference_in_changes_between_members_as_percent_of_their_mean_size": 11.5}, "RPBE against r²SCAN+rVV10": {"on_each_member's_sign": {"agree": 6, "disagree": 0}, "on_each_pair's_order": {"agree": 10, "disagree": 3, "too_close_to_tell": 2}, "mean_difference": 0.567, "mean_absolute_difference_as_percent_of_the_mean_size": 61.2, "mean_absolute_difference_in_changes_between_members_as_percent_of_their_mean_size": 59.4}}}, {"quantity": "the reaction energy, in eV"}]}